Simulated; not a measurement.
{"formula": "NiPt5As", "space_group": "P4/mmm", "property": "magnetic moments under pressure", "method": {"name": "r²SCAN, from cells of slightly less and more volume with the shape and atoms relaxed, at 0 K", "program": "dft", "known_error": "In our tests of r²SCAN on three strongly magnetic metals, the net moment's fall with pressure was within 12% of the measured one in two of them, but three times too small in YFe₂, and in 29 crystals whose d ln m/d ln V was 1 or more, another meta-GGA found no magnetic order in half, and typically differed by a factor of two in the rest."}, "notes": ["The values leave out spin–orbit coupling.", "The remaining notes are on the crystal's structure and ground state.", "r²SCAN can give a metal moments that are too large, or that the real one lacks, and can choose the wrong order."], "caution": "Some of these results are doubtful; see the notes after them.", "structure": {"cell": {"a": 3.875, "c": 7.235}, "sites": [["Ni", "1a", 0, 0, 0], ["Pt", "1c", 0.5, 0.5, 0], ["Pt", "4i", 0, 0.5, 0.2731], ["As", "1d", 0.5, 0.5, 0.5]], "relaxed_in": "r²SCAN", "starting_structure": "a calculated one from the Alexandria database"}, "values": {"log_moment_slope_with_log_volume": 1.55, "hydrostatic_bulk_modulus_GPa": 210}, "ground_state": {"method": "r²SCAN", "program": "dft", "energy_above_hull_meV_per_atom": 48, "magnetic_order": "antiferromagnetic"}, "notes_on_the_results": {"notes": ["With 2% less and more volume (steps of 0.02 in ln V), and the shape and atoms relaxed, in the same magnetic order, the pressure changes by +4.39 and −4.01 GPa, which is a bulk modulus of 210 GPa. Each 1% of volume changes a by 0.29% and c by 0.43%.", "The integral of the spin density's size, which is 0.22 μB per atom, changes by −3.68% when squeezed and by +2.52% when stretched, so d ln m/d ln V is 1.55.", "Its elastic constants didn't settle whether the structure is mechanically stable, and these results are for it with its symmetry kept."]}, "run_times": {"this_property": ["r²SCAN relaxation in a fixed cell, 8 runs (28 atoms, 200 k-points, spin-polarised): from 89 s (3 steps) to 5.5 min (4 steps) on 16 vCPUs, summing to 24 min."]}}